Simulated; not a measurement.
{"formula": "RbTl2IF2", "space_group": "P2_1/m", "property": "effective masses", "method": {"name": "r²SCAN+rVV10 without spin–orbit coupling or phonons, as the bare bands' conductivity masses, averaged over each edge's carriers at 300 K", "program": "The DFT code and BoltzTraP2 26.3.1", "known_error": "Without spin–orbit coupling, masses in compounds of Tl, Pb, Bi, Po or At can be far off, and in our tests on two lead chalcogenides were about four times the measured ones or more."}, "notes": ["A carrier's mass is the harmonic mean over directions.", "The distance to the next band is the least at one k-point, among the states within 0.1 eV of the edge.", "Spin–orbit coupling on its heavy atoms can change the masses markedly.", "Coordinates of k are in the reciprocal axes of the conventional cell.", "The remaining notes are on the crystal's structure and ground state.", "Without spin–orbit coupling, the gap in r²SCAN+rVV10 of a halide of Tl or Pb is typically about 10% too narrow.", "With spin–orbit coupling a gap in r²SCAN+rVV10 is usually too narrow, so it needn't be nearer the real one than the gap without."], "structure": {"cell": {"a": 7.343, "b": 6.405, "c": 7.427, "beta": 103.61}, "sites": [["Rb", "2e", 0.1499, 0.25, 0.4571], ["Tl", "2e", 0.0925, 0.25, 0.9623], ["Tl", "2e", 0.5972, 0.25, 0.1791], ["I", "2e", 0.6574, 0.25, 0.7011], ["F", "4f", 0.1437, 0.5099, 0.7453]], "relaxed_in": "r²SCAN+rVV10", "starting_structure": "a calculated one from the Alexandria database"}, "values": {"electron_mass_mₑ": 0.81, "electron_masses_by_direction_mₑ": {"along b": 0.59, "at 17° from [101]": 0.89, "at 18° from [10−1]": 1.1}, "electron_density_of_states_mass_mₑ": 2.0, "effective_density_of_conduction_states_at_300_K_per_cm3": 7e+19, "conduction_bottom_at": "near k = (0, 0.21, 0.39)", "distance_to_the_next_conduction_band_eV": 0.08, "hole_mass_mₑ": 0.97, "hole_masses_by_direction_mₑ": {"normal to the ab plane": 0.54, "along a": 1.1, "along b": 2.9}, "hole_density_of_states_mass_mₑ": 1.1, "effective_density_of_valence_states_at_300_K_per_cm3": 3e+19, "valence_top_at": "zone-boundary point k = (0.5, 0, −0.5)", "distance_to_the_next_valence_band_eV": 0.23}, "ground_state": {"method": "r²SCAN+rVV10", "program": "dft", "energy_above_hull_meV_per_atom": 4, "magnetic_order": "none"}, "run_times": {"this_property": ["r²SCAN+rVV10 single point with band energies, 5 runs (12 atoms, 24 k-points): from 7 s (bands at 55 k-points) to 19 s (bands at 266 k-points) on 16 vCPUs (Intel Xeon), summing to 75 s.", "r²SCAN+rVV10 single point with band energies (12 atoms, 24 k-points, bands at 1 k-point): 12 s on 4 vCPUs (Intel Xeon).", "BoltzTraP2, band interpolation and Boltzmann transport (12 atoms, 7 bands, 530 irreducible k-points): 5 s on 4 vCPUs (AMD EPYC).", "Together these used 21 vCPU-minutes."]}}